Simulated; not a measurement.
{"formula": "Zr2ZnAl", "space_group": "I4/mmm", "property": "electric field gradients and quadrupole couplings", "method": {"name": "r²SCAN", "program": "dft", "known_error": "In our tests on 74 crystals, 83 quadrupole couplings of various elements lay typically 10% from the measured ones, and within 25% four times in five, though small ones can be far off."}, "notes": ["The gradients are for atoms at rest. Vzz is the tensor's principal value of largest size. A coupling is the size of eQVzz/h, for the isotope's tabulated quadrupole moment Q (Stone, IAEA, INDC(NDS)-0833, 2021)."], "caution": "Some of these results are doubtful; see the notes after them.", "structure": {"cell": {"a": 4.335, "c": 8.003}, "sites": [["Zr", "4d", 0, 0.5, 0.25], ["Zn", "2a", 0, 0, 0], ["Al", "2b", 0, 0, 0.5]], "relaxed_in": "r²SCAN", "starting_structure": "a calculated one from the Alexandria database"}, "values": {"sites": {"Zr": {"Vzz_1e21_V_per_m2": 3.03, "asymmetry": 0.0, "isotope": "91Zr", "quadrupole_coupling_size_MHz": 12.9, "highest_NQR_line_MHz": 3.87}, "Zn": {"Vzz_1e21_V_per_m2": -3.17, "asymmetry": 0.0, "isotope": "67Zn", "quadrupole_coupling_size_MHz": 9.35, "highest_NQR_line_MHz": 2.81}, "Al": {"Vzz_1e21_V_per_m2": -2.27, "asymmetry": 0.0, "Vzz_axis": "along c", "isotope": "27Al", "quadrupole_coupling_size_MHz": 8.04, "highest_NQR_line_MHz": 2.41}}}, "ground_state": {"method": "r²SCAN", "program": "dft", "energy_above_hull_meV_per_atom": 68, "magnetic_order": "none"}, "notes_on_the_results": {"notes": ["By Löwdin's projections, Al's p orbital along the axis of Vzz holds 0.93 electrons, and the two across it 0.90 each on average. These counts move charge from anions to cations, so they compare only between sites with like neighbours, and to about 0.03 electron. In our tests an imbalance of under 0.2 electron followed the gradient poorly.", "At Zr and Zn, a coarser mesh of k-points may change the gradient by up to a quarter, or by 0.04 × 10²¹ V/m² where it is small."]}, "run_times": {"this_property": ["r²SCAN single point with electric field gradients (4 atoms, 15,552 k-points): 12 s on 16 vCPUs (Intel Xeon).", "r²SCAN single point with electric field gradients (4 atoms, 5,488 k-points): 31 s on 4 vCPUs (Intel Xeon).", "r²SCAN single point (4 atoms, 15×15×15 k-mesh): 27 s on 4 vCPUs (Intel Xeon).", "Together these used 7.1 vCPU-minutes."]}}